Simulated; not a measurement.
{"formula": "Mg2(PO4)(OH)", "space_group": "Pnma", "property": "refractive index and optical absorption", "method": {"name": "r²SCAN by independent particles, moved to HSE06's gap, without excitons, local fields, phonons or spin–orbit coupling", "program": "dft", "known_error": "In our tests on 54 crystals with direct gaps over 1.2 eV, it missed the refractive index measured below the gap by 3% on average, while Abbe numbers were about a quarter too high, and absorption near the edge was often only half the measured."}, "notes": ["The onsets share the error of HSE06's gap. In our tests on 19 crystals other than halides to which it gave over 6 eV, HSE06 missed the measured gap, mostly an edge of absorption, by 0.65 eV on average, and was usually too narrow.", "The remaining notes are on the crystal's structure and ground state.", "A real form can lie above another if it is made at high pressure or temperature. DFT can also misrank two forms, as r²SCAN puts rutile above anatase, and hcp Co above bcc.", "The gap in r²SCAN is typically 20 to 30% too narrow, by our tests."], "caution": "The crystal's structure or ground state is in some doubt; see the notes after the results.", "structure": {"cell": {"a": 8.24, "b": 6.137, "c": 7.391}, "sites": [["Mg", "4a", 0, 0, 0], ["Mg", "4c", 0.177, 0.25, 0.4226], ["H", "4c", 0.4479, 0.25, 0.2348], ["P", "4c", 0.3237, 0.25, 0.8331], ["O", "4c", 0.0413, 0.25, 0.186], ["O", "4c", 0.3651, 0.25, 0.6268], ["O", "4c", 0.4803, 0.25, 0.9387], ["O", "8d", 0.2218, 0.0456, 0.8754]], "relaxed_in": "r²SCAN", "starting_structure": "a calculated one from the Materials Project"}, "values": {"refractive_index_at_long_wavelengths": 1.57, "electronic_permittivity": 2.46, "refractive_index_at_589_nm": 1.58, "refractive_index_at_589_nm_by_polarisation": {"along a": 1.59, "along b": 1.57, "along c": 1.57}, "birefringence_at_long_wavelengths": 0.015, "birefringence_at_589_nm": 0.015, "abbe_number": 85, "onset_of_direct_absorption_at_1_per_μm_eV": 7.52, "onset_above_band_gap_eV": 0.5, "onset_of_direct_absorption_at_10_per_μm_eV": 8.53, "direct_absorption_at_589_nm_per_μm": 0, "efficiency_of_an_ideal_solar_cell_0.5_μm_thick_by_direct_absorption_percent": 0.0}, "measured": ["Measured on Mg2PO4(OH) (holtedahlite, P31m): refractive index 1.599 (at 589 nm).", "Measured on Mg2(PO4)(OH) (holtedahlite, P31m): refractive index 1.599 (at 589 nm, in the basal plane, natural sample).", "Measured on Mg2(PO4)(OH) (holtedahlite, P31m): refractive index 1.597 (at 589 nm, along c, natural sample).", "Measured on Mg2(PO4)(OH) (holtedahlite, P31m): refractive index 1.599 (single crystal, at 589 nm, in the basal plane)."], "ground_state": {"method": "r²SCAN", "program": "dft", "energy_above_hull_meV_per_atom": 6, "magnetic_order": "none"}, "notes_on_the_results": {"notes": ["Every transition is moved up by 1.17 eV, which makes the least direct gap 7.02 eV, as in HSE06. That is also its band gap.", "The transition across r²SCAN's least direct gap, at Γ, is forbidden or nearly so: its Kane energy 2|p|²/m is under 0.01 eV. The first transition at that point whose mean Kane energy is 1 eV or more lies 0.73 eV higher.", "Direct absorption that is under 1 per μm, but can still matter in a thick piece, begins at the least direct gap of 7.02 eV.", "Some polarisation reaches 1 per μm at 7.23 eV, and at 7.62 eV all of them do, a spread of 0.39 eV. By axis, it is first reached at 7.57 eV along a, 7.23 eV along b and 7.62 eV along c.", "Up to 14 eV, the mean ε₂, smoothed, has a peak of 3.2 at 12.3 eV.", "The remaining notes are on the crystal's structure and ground state.", "The crystal lies 6 meV per atom above another structure of this formula, one built by analogy with a form of Zn₂HPO₅, in space group Pnnm."]}, "run_times": {"this_property": ["HSE06 single point with band energies (36 atoms, 3×3×3 k-mesh, bands at 7 k-points): 39 s on 16 vCPUs (AMD EPYC).", "r²SCAN single point with independent-particle optics, 2 runs (36 atoms, 48 k-points): 39 s (1 k-point for the optics, 65 empty bands) and 13 min (95 empty bands) on 4 vCPUs (AMD EPYC).", "Together these used 65 vCPU-minutes."]}}